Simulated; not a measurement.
{"formula": "KScS4", "space_group": "P4/nbm", "property": "spin–orbit splittings at the band edges", "method": {"name": "r²SCAN with spin–orbit coupling", "program": "dft", "known_error": "In our tests on 11 semiconductors with no atom heavier than tellurium, r²SCAN's split-off energies were typically 5% under the measured ones (in Carrier and Wei, arXiv:cond-mat/0403409), while its gaps are usually too narrow, and its spin splittings have had only one test against measurement (Sakano et al., arXiv:1205.3005)."}, "notes": ["The bands, and so the gap, were made self-consistent with spin–orbit coupling, with no atom moved.", "The crystal has an inversion, which with time reversal keeps every level twofold, so no band's spins are split.", "Coordinates of k are in the reciprocal axes of the conventional cell."], "structure": {"origin_choice": 2, "cell": {"a": 5.741, "c": 7.792}, "sites": [["K", "2a", 0.25, 0.25, 0], ["Sc", "2b", 0.25, 0.25, 0.5], ["S", "8m", 0.1207, 0.8793, 0.3038]], "relaxed_in": "r²SCAN", "starting_structure": "a calculated one from the Alexandria database"}, "values": {"r²SCAN_gap_without_the_coupling_eV": 0.95, "r²SCAN_gap_with_the_coupling_eV": 0.95, "valence_top_at": "Γ", "conduction_bottom_at": "near k = (0.29, 0.28, 0.01)", "valence_spin_splitting_meV": 0, "valence_spin_splitting_coefficient_α_eV_Å": 0, "conduction_spin_splitting_meV": 0, "conduction_spin_splitting_coefficient_α_eV_Å": 0}, "ground_state": {"method": "r²SCAN", "program": "dft", "energy_above_hull_meV_per_atom": 51, "magnetic_order": "none"}, "notes_on_the_results": {"notes": ["Without the coupling, neither edge is a threefold level that lies clear of the other bands, so no split-off energy is given.", "The remaining notes are on the crystal's structure and ground state.", "At its size, the gap in r²SCAN is typically 20 to 40% too narrow, by our tests, and can be under half the real one."]}, "run_times": {"this_property": ["r²SCAN+SOC single point with band energies (12 atoms, 64 k-points, with a search for the band edges over many further k-points): 20 s on 16 vCPUs (Intel Xeon)."]}}